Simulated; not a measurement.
{"formula": "K2SnCl6", "space_group": "P2_1/c", "property": "band gap", "method": {"name": "HSE06, without phonons or spin–orbit coupling, but for the values that name the coupling", "program": "dft", "known_error": "In our tests on ten ionic halides to which it gave 4 to 6 eV, HSE06 was 1.1 to 2.6 eV narrower than the measured band gap."}, "notes": ["The change that spin–orbit coupling makes to the gap is from HSE06 made self-consistent with it."], "structure": {"cell": {"a": 6.971, "b": 7.027, "c": 12.095, "beta": 124.76}, "sites": [["K", "4e", 0.2633, 0.044, 0.7514], ["Sn", "2a", 0, 0, 0], ["Cl", "4e", 0.1887, 0.0006, 0.2431], ["Cl", "4e", 0.2287, 0.7197, 0.0237], ["Cl", "4e", 0.3086, 0.2065, 0.0293]], "relaxed_in": "r²SCAN+rVV10", "starting_structure": "a calculated one from the Materials Project"}, "values": {"band_gap_eV": 4.13, "gap_type": "direct", "valence_top_at": "Γ", "conduction_bottom_at": "Γ", "least_direct_gap_eV": 4.13, "band_gap_with_spin_orbit_eV": 4.12, "least_direct_gap_with_spin_orbit_eV": 4.12}, "ground_state": {"method": "r²SCAN+rVV10", "program": "dft", "energy_above_hull_meV_per_atom": 0, "band_gap_eV": 3.27, "band_gap_with_spin_orbit_eV": 3.26, "magnetic_order": "none"}, "run_times": {"this_property": ["HSE06 single point with band energies (18 atoms, 12 k-points, bands at 7 k-points): 31 s on 16 vCPUs (AMD EPYC).", "HSE06 single point (18 atoms, 8 k-points): 11 s on 16 vCPUs (AMD EPYC).", "HSE06+SOC single point (18 atoms, 8 k-points): 1.7 min on 16 vCPUs (AMD EPYC).", "Together these used 38 vCPU-minutes."]}}